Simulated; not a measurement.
{"formula": "Fe2RhCu", "space_group": "I4/mmm", "property": "relaxed structure and formation energy", "method": {"name": "r²SCAN", "program": "dft", "known_error": "On magnetic metals in our tests, it missed measured formation enthalpies by 0.08 eV per atom and volumes by 2% on average. Its competing phases and elements may have used any of our builds. Put on one zero, their energies agreed within 0.13 meV per atom in nine of ten, but about one magnetic run in fifty ended in another state."}, "notes": ["A learned potential took the relaxation's first steps, and DFT finished it. No distortion of lower symmetry was looked for, except any that an order of spins or orbitals brings, so the crystal may be unstable against one.", "The hull is built from a list of measured and predicted phases of these elements, in the same method. Most of those were relaxed by a learned potential and then loosely by DFT, which in a few left the potential's cell as it was.", "In our tests the cohesive energies of 22 transition metals missed by 0.4 eV per atom on average, and a compound carries its elements' errors in proportion.", "The states at the Fermi level are averaged over about 0.1 eV.", "The formation energy is relative to ferromagnetic bcc Fe, fcc Rh and fcc Cu.", "Our list of phases has no other structure of this formula, so none was compared.", "r²SCAN puts the magnetic metals Cr, Fe and Co too low in energy beside many of their compounds, so one that has been made can seem unstable, most of all where that element is among its competing phases. In our tests, the formation energies of CoSb, Co₂P, Zr₂Co, HfCo₂, FeGe, FeSi and Cr₃Si lay about 0.1 to 0.2 eV per atom above measured ones, but those of Pt's alloys with Cr or Fe (CrPt₃, FePt, FePt₃ and Fe₃Pt) lay about as far below.", "The calculation leaves out spin–orbit coupling, which is strong on Rh, and can change or remove the moments, and with them the order and any gap.", "r²SCAN can give a metal moments that are too large, or that the real one lacks, and can choose the wrong order."], "values": {"formation_energy_eV_per_atom": -0.042, "energy_above_hull_meV_per_atom": 105, "cohesive_energy_eV_per_atom": 4.71, "band_gap_eV": 0.0, "states_at_fermi_level_per_eV_per_atom": 0.53, "unenhanced_sommerfeld_coefficient_mJ_per_K2_per_mol_of_atoms": 1.26, "density_g_per_cm3": 9.22, "volume_Å3_per_atom": 12.52, "magnetic_order": "ferromagnetic", "kind_of_order_is_decided_in_this_method": true, "net_moment_μB_per_formula_unit": 6.86, "dimensions_of_bonding": 3, "is_polar": false, "nearest_neighbours_Å": {"Fe–Cu": 2.6, "Fe–Rh": 2.6}, "neighbours": {"Fe": "4 Rh at 2.60 Å, 4 Cu at 2.60 Å and 4 Fe at 2.62 Å [cuboctahedron]", "Rh": "8 Fe at 2.60 Å and 4 Cu at 2.62 Å [cuboctahedron]", "Cu": "8 Fe at 2.60 Å and 4 Rh at 2.62 Å [cuboctahedron]"}, "shortest_distances_of_other_pairs_Å": {"Rh–Rh": 3.7, "Cu–Cu": 3.7}, "lowest_mixture_of_other_formulas": [{"formula": "Fe5Rh3", "space_group": "Cmmm", "share_of_atoms": 0.5, "formation_energy_eV_per_atom": -0.212, "structure_is_from": "Alexandria"}, {"formula": "Fe3Rh", "space_group": "P4/mmm", "share_of_atoms": 0.25, "formation_energy_eV_per_atom": -0.165, "structure_is_from": "Alexandria"}, {"formula": "Cu", "share_of_atoms": 0.25}], "energy_above_that_mixture_meV_per_atom": 105}, "structure": {"cell": {"a": 3.7, "c": 7.32}, "sites": [["Fe", "4d", 0, 0.5, 0.25], ["Rh", "2a", 0, 0, 0], ["Cu", "2b", 0, 0, 0.5]], "relaxed_in": "r²SCAN", "before_relaxation": {"source": "a calculated one from the Alexandria database", "space_group": "I4/mmm", "cell": {"a": 3.698, "c": 7.426}, "sites": [["Fe", "4d", 0, 0.5, 0.25], ["Rh", "2a", 0, 0, 0], ["Cu", "2b", 0, 0, 0.5]]}}, "run_times": {"relaxation_and_ground_state": ["The learned potential PET-OMat, first guess at the structure, which DFT may not use (4 atoms): 12 s on 4 vCPUs (AMD EPYC).", "r²SCAN single point, 13 runs: from 6 s (4 atoms, 200 k-points, spin-polarised) to 44 s (8 atoms, 968 k-points, spin-polarised) on 4 vCPUs (AMD EPYC), summing to 3.8 min.", "r²SCAN relaxation (4 atoms, 800 k-points, spin-polarised, 6 steps): 15 s on 4 vCPUs (AMD EPYC).", "r²SCAN relaxation, 2 runs (spin-polarised, 5 steps): 17 s (4 atoms, 4,500 k-points) and 22 s (8 atoms, 968 k-points) on 16 vCPUs (AMD EPYC).", "r²SCAN single point, 2 runs (8 atoms, spin-polarised): 30 s (300 k-points, light settings) and 38 s (810 k-points) on 4 vCPUs (AMD EPYC).", "r²SCAN relaxation (8 atoms, 384 k-points, spin-polarised, 8 steps): 64 s on 16 vCPUs (AMD EPYC).", "r²SCAN single point with band energies (4 atoms, 4,500 k-points, bands at 336 k-points, spin-polarised): 15 s on 16 vCPUs (AMD EPYC).", "Together these used 53 vCPU-minutes."]}}